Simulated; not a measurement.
{"formula": "Sc3Au2Ga4", "space_group": "C2/m", "property": "surface energy and work function", "of": {"face": "(3 1 -3)", "termination": "Sc3Au2Ga4, with Sc3Au2Ga4 at 2.17 Å beneath it as cut"}, "method": {"name": "r²SCAN on a slab", "program": "dft", "known_error": "In our r²SCAN tests, work functions were 0.2 eV too low on average and up to 0.7 (37 faces of 16 crystals), and five elements' mean surface energies within 21% of measurement; compounds' are untested."}, "notes": ["The surface stress is rough: in our test on one face of a metal, it went from 0.8 to 1.9 N/m with the mesh and the thickness.", "The cut breaks 21.3 Sc–Ga (2.87 to 3.17 Å), 10.6 Sc–Au (2.92 to 3.09 Å), 5.3 Au–Ga (2.54 Å) and 2.7 Ga–Ga (2.50 to 2.54 Å) bonds per nm², for the two new faces together.", "The slab is bare and stoichiometric. A learned potential (PET-OMat) chose its cut and starting positions, from which r²SCAN relaxed it. A reconstruction may have been missed, and no other thickness was tried.", "The values leave out spin–orbit coupling."], "values": {"surface_energy_J_per_m2": 1.45, "work_function_eV": 4.45, "tensile_surface_stress_averaged_over_directions_N_per_m": 2.3, "outer_atoms_move_out_from_slab_middle_A": {"Sc": -0.12, "Ga": {"least": 0.14, "greatest": 0.26}, "Au": -0.05}}, "structure": {"cell": {"a": 10.125, "b": 4.373, "c": 8.155, "beta": 115.04}, "sites": [["Sc", "2a", 0, 0, 0], ["Sc", "4i", 0.3287, 0, 0.342], ["Au", "4i", 0.3936, 0, 0.7267], ["Ga", "4i", 0.0284, 0, 0.3652], ["Ga", "4i", 0.2543, 0, 0.9227]], "relaxed_in": "r²SCAN", "starting_structure": "a calculated one from the Alexandria database", "slab": {"atoms": 45, "thickness_A": 10.9, "surface_cell": {"a": 8.29, "b": 9.96, "gamma": 114.2}}}, "ground_state": {"method": "r²SCAN", "program": "dft", "energy_above_hull_meV_per_atom": 16, "magnetic_order": "none"}, "run_times": {"this_property": ["The learned potential PET-OMat, first guess at the structure, which DFT may not use (9 atoms): 7 s on 4 vCPUs (AMD EPYC).", "The learned potential PET-OMat, screening and relaxations of candidate slabs, 3 runs (at most 112 atoms): from 46 s (1 face) to 5.0 min (16 faces) on 16 vCPUs (AMD EPYC), summing to 6.8 min.", "r²SCAN relaxation in a fixed cell, 3 runs (cell with vacuum): from 28 s (18 atoms, 81 k-points, 5 steps) to 2.5 min (45 atoms, 20 k-points, 6 steps) on 16 vCPUs (Intel Xeon), summing to 4.7 min.", "r²SCAN single point, 6 runs: from 17 s (18 atoms, 169 k-points, cell with vacuum) to 2.3 min (45 atoms, 42 k-points, cell with vacuum) on 16 vCPUs, summing to 7.6 min.", "Together these used 5.1 vCPU-hours.", "These runs were for 3 cuts of its faces together."]}}